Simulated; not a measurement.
{"formula": "Ho4GaSbS9", "space_group": "Aea2", "property": "band gap", "method": {"name": "HSE06, without phonons or spin–orbit coupling, but for the values that name the coupling", "program": "our DFT code", "known_error": "In our tests on six semiconductors with 4f electrons in the core, HSE06's gap was narrower than the measured one, mostly an edge of absorption, by 0.35 eV on average and by up to 0.6."}, "notes": ["HSE06's band edges were sought on its k-mesh, at points where the ground state's bands lie at or near their edges, and where its own levels pointed to a narrower gap. So a place that symmetry doesn't fix is usually taken from those bands, and is only rough.", "Real 4f levels can lie within the gap, and absorb light below it.", "Coordinates of k are in the reciprocal axes of the conventional cell.", "The remaining notes are on the crystal's structure and ground state.", "Ho is calculated as trivalent, with its 4f electrons held in the core, so their moment and levels are left out. Its PAW file is pslibrary's, regenerated with an added f projector that was set by agreement with VASP.", "The ground state's values with spin–orbit coupling are our DFT code's without it, plus the changes that VASP finds in r²SCAN, since our DFT code can't add it with our PAW files that hold 4f electrons in the core."], "values": {"band_gap_eV": 3.14, "gap_type": "indirect", "valence_top_at": "near k = (0.33, 0, 0)", "conduction_bottom_at": "zone-boundary point k = (0, 0, 1)", "least_direct_gap_eV": 3.19, "least_direct_gap_at": "near k = (0.33, 0, 0)", "band_gap_with_spin_orbit_eV": 3.08, "least_direct_gap_with_spin_orbit_eV": 3.12}, "structure": {"cell": {"a": 13.445, "b": 13.798, "c": 14.046}, "sites": [["Ho", "8b", 0.0994, 0.1713, 0], ["Ho", "8b", 0.1039, 0.109, 0.4541], ["Ho", "8b", 0.1873, 0.1656, 0.7192], ["Ho", "8b", 0.189, 0.3899, 0.4923], ["Ga", "8b", 0.0899, 0.3944, 0.2271], ["Sb", "8b", 0.1144, 0.4203, 0.7632], ["S", "4a", 0, 0, 0.0086], ["S", "4a", 0, 0, 0.6333], ["S", "8b", 0.0153, 0.1926, 0.8196], ["S", "8b", 0.0696, 0.2541, 0.5748], ["S", "8b", 0.0822, 0.095, 0.2577], ["S", "8b", 0.0994, 0.4093, 0.9369], ["S", "8b", 0.1887, 0.2998, 0.1321], ["S", "8b", 0.1964, 0.4866, 0.3165], ["S", "8b", 0.244, 0.2318, 0.3877], ["S", "8b", 0.2461, 0.0577, 0.0715]], "relaxed_in": "r²SCAN", "starting_structure": "a measured one from the Crystallography Open Database"}, "ground_state": {"method": "r²SCAN", "program": "our DFT code", "energy_above_hull_meV_per_atom": 0, "band_gap_eV": 2.61, "band_gap_with_spin_orbit_eV": 2.55, "magnetic_order_without_4f_moments": "none"}, "notes_on_the_results": {"notes": ["The gap with spin–orbit coupling is HSE06's, less the 0.06 eV that the coupling takes from the gap in VASP's r²SCAN on this structure. That is only an estimate. The least direct gap with it is estimated in the same way. The coupling can't be added in our DFT code, since our PAW files with 4f electrons in the core are only scalar-relativistic."]}, "run_times": {"this_property": ["Our DFT code, HSE06 single point with band energies (60 atoms, 4 k-points, bands at 4 k-points): 8.8 min on 32 vCPUs (Intel Xeon)."]}}